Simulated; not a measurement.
{"formula": "La2MgNbO6", "space_group": "R-3", "property": "magnetic ground state among collinear orders", "method": {"name": "r²SCAN", "program": "dft", "known_error": "On insulators without a U in our tests, it told rightly whether a magnet has a net moment or is an antiferromagnet in 124 of 135, missed measured ordered moments by 0.4 μB on average, and gave an order to 9 of 22 that really have none. Its competing phases and elements may have used any of our builds. Put on one zero, their energies agreed within 0.13 meV per atom in nine of ten, but about one magnetic run in fifty ended in another state."}, "notes": ["The moments are spins alone, and a site's is that within a sphere whose radius is about 0.4 of its atom's shortest bond. That holds only a third to three quarters of a 4d or 5d ion's spin."], "caution": "Some of these results are doubtful; see the notes after them.", "structure": {"cell": {"a": 5.759, "c": 13.313}, "sites": [["La", "6c", 0, 0, 0.2511], ["Mg", "3a", 0, 0, 0], ["Nb", "3b", 0, 0, 0.5], ["O", "18f", 0.0009, 0.4173, 0.7522]], "relaxed_in": "r²SCAN", "starting_structure": "a calculated one from the Alexandria database"}, "values": {"magnetic_order": "antiferromagnetic", "kind_of_order_is_decided_in_this_method": true, "net_moment_μB_per_formula_unit": 0.0, "site_moments_μB": {"Nb": [0.38, -0.38]}, "list_of_orders": [{"order": "the ground state's order (spins opposed in all of the Nb–Nb pairs at 5.55 Å)", "energy_meV_per_magnetic_atom": -3.9}, {"order": "spins opposed in 2/3 of the Nb–Nb pairs at 5.55 Å", "energy_meV_per_magnetic_atom": -0.9}, {"order": "parallel spins", "energy_meV_per_magnetic_atom": 0}, {"order": "spins opposed in 1/3 of the Nb–Nb pairs at 5.55 Å", "energy_meV_per_magnetic_atom": 0.5}]}, "ground_state": {"method": "r²SCAN", "program": "dft", "energy_above_hull_meV_per_atom": 45}, "notes_on_the_results": {"notes": ["By their coarse meshes of k-points, the list's energies can be several meV off.", "Another structure of this formula, one from the Materials Project in space group P2_1/c, lies 13 meV per atom below the crystal.", "Spins are opposed in all of the Nb–Nb pairs at 5.55 Å and in none at 5.76 Å. The spins form alternating (001) layers, 4.4 Å apart.", "This is the lowest state found from five collinear starts. The list's distances and energies, per Nb, are from rougher runs with fewer k-points, on the structure relaxed from parallel spins. With the full k-points, and relaxed only where that promised a gain, this state lies 3.9 meV per Nb below parallel spins. Relaxing this order promised next to no gain, so its structure is the one to which the parallel start relaxed. The list leaves out the state without moments, which lies at +272.", "Without a U, the gap in r²SCAN of a compound with moments on an open d shell can be several times too narrow."]}}